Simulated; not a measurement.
{"formula": "Ag8Sn3", "space_group": "C2/m", "property": "orbital make-up of the electronic states", "method": {"name": "r²SCAN, with Löwdin's projections of the states", "program": "our DFT code", "known_error": "In our tests on 61 crystals, our DFT code and VASP agreed within 0.05 eV on a centre and 1 point on a share nine times in ten, but another choice of orbitals often changes a share by 10 to 60% of itself, and typically moves a centre by 0.1 eV, or by 0.3 for an early metal's d and 0.7 for a metal's p."}, "notes": ["Our DFT code projects the states on free atoms' orbitals, made orthogonal by Löwdin's method, and our own script averages over energy, so counts and shares are approximate.", "A shell's centre is the mean energy of the middle 80% of its filled states, over all its element's atoms, and its marks are the means around their 10% and 90% points. Its count includes its share of the bonds, so a formally empty shell has one too.", "Energies are from the Fermi level, and states are counted down to −12 eV, or −17 for Sn 5s and Sn 5p. A shell may have gaps between its marks, so its centre is a mean and needn't be a level. Weight in a distant band can pull a mark far out, and the centre too.", "Densities of states are of both spins, and are converged to about 5%, except beside narrow peaks and in dips. Those at the Fermi level are averaged over about 0.1 eV, so beside a steep edge they take in its tail.", "The rest of the states lies in shells that aren't named, such as most elements' outer s, or in no orbital, as between the atoms. Most metals' empty p shells aren't projected on, so their neighbours' counts and shares take in part of that weight.", "These states are calculated without spin–orbit coupling, which would split Sn 5p.", "The remaining notes are on the crystal's structure and ground state.", "r²SCAN puts grey tin, the reference for Sn, about 0.1 eV per atom too far below white tin, the metal (against the real difference in Mehl et al., arXiv:2010.07168). So a metal's formation energy can be about 0.1 eV too high for each Sn atom, as our fit to measured intermetallics also finds, with a wide scatter. That changes its energy above the hull only where elemental Sn is a competing phase."], "structure": {"cell": {"a": 9.368, "b": 4.238, "c": 10.916, "beta": 103.84}, "sites": [["Ag", "4i", 0.1775, 0, 0.2707], ["Ag", "4i", 0.2755, 0, 0.9112], ["Ag", "4i", 0.3637, 0, 0.5475], ["Ag", "4i", 0.4531, 0, 0.1809], ["Sn", "2a", 0, 0, 0], ["Sn", "4i", 0.0988, 0, 0.6433]], "relaxed_in": "r²SCAN", "starting_structure": "a calculated one from the Alexandria database"}, "values": {"filled_shells": {"Ag 4d": {"electrons_per_atom": 9.8, "centre_eV": -5.13, "lower_mark_eV": -6.2, "upper_mark_eV": -4.0}, "Sn 5s": {"electrons_per_atom": 1.7, "centre_eV": -7.4, "lower_mark_eV": -9.6, "upper_mark_eV": -1.7}, "Sn 5p": {"electrons_per_atom": 3.1, "centre_eV": -3.39, "lower_mark_eV": -6.5, "upper_mark_eV": -0.6}}, "states_at_the_fermi_level_per_eV_per_atom": 0.32, "mean_states_per_eV_per_atom_in_ranges_from_the_fermi_level": {"−1.5 to 0 eV": 0.31, "−0.3 to 0 eV": 0.3, "0 to 0.3 eV": 0.3, "0 to 1.5 eV": 0.29}, "shares_at_the_fermi_level_percent": {"Sn 5p": 50, "Ag 4d": 13, "Sn 5s": 8, "the rest": 29}, "states_at_the_fermi_level_per_eV_per_atom_of_its_element": {"Ag 4d": 0.058, "Sn 5s": 0.092, "Sn 5p": 0.58}}, "ground_state": {"method": "r²SCAN", "program": "our DFT code", "energy_above_hull_meV_per_atom": 54, "magnetic_order": "none"}, "notes_on_the_results": {"notes": ["Within 1.5 eV of the Fermi level the density of states, per eV and atom and averaged over about 0.1 eV, is highest (0.33) at the lower end of that range. Within 1.5 eV of the Fermi level it is lowest (0.26) at +1.40 eV."]}, "run_times": {"this_property": ["Our DFT code, r²SCAN single point with density of states (11 atoms, 324 k-points, 2,023-point k-mesh for the density of states): 60 s on 16 vCPUs (AMD EPYC)."]}}